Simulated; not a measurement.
{"material": "amorphous Pb₂₄Ti₁₇Te₅₉ oxide", "family": "optical oxide films and glasses", "design": {"base": "Te", "second": "Ti", "second_percent": 17, "third": "Pb", "third_percent": 24, "fourth": null, "fourth_percent": 0}, "nominal_atomic_percent": {"O": 63.77, "Pb": 8.7, "Te": 21.38, "Ti": 6.16}, "method": "One cell of this glass, which learned potentials quenched from the melt and DFT then relaxed. One cell's values scatter about the glass's. Springs kept the hot anions from pairing. So fast a quench leaves more disorder than a real glass has, and the composition may really crystallise or unmix. VASP then calculated the cells in r²SCAN+rVV10 at one k-point, without spin. A cell counts as relaxed if no force is over 0.15 eV/Å. A learned potential proposes how the ions follow a strain or a field, and directions in which it slides are pinned. That can leave one cell's modulus a fifth too high. The moduli are Voigt's averages, an upper bound. Neighbours are counted within 1.32 times the cation's usual distance to its three nearest anions, and their means are over the cations. The mean bond length averages each kind of bond's median. The formation energy is from the elements' crystals and molecules, whose runs had their own cutoff and k-meshes, with no correction. The electrons' responses are plain r²SCAN's. The spectrum is of independent electrons on a finer mesh, with the empty bands raised by HSE06's shift. Tauc's line is fitted where α is 30,000 to 200,000 per cm, and no gap is given where it ends well below the cells' lowest transitions. The index is at 633 nm, from ε∞ in a finite field, with that spectrum's dispersion.", "check_against_measurements": {"summary": "Against measurements on dense films and bulk glasses of oxides and oxynitrides, this method's mean error, and its root-mean-square error in a change, were: density 1% low and 5% (45 cases); Young's modulus 18% low and 21% (29 cases); index 1% high and 3% (34 cases); dielectric constant κ 3% low and 37% (76 cases); Tauc gap 13% low and 23% (31 cases, and 1 with no value). Over amorphous materials of all sorts, they were 1% high and 2% for 50 bond lengths, and 1% high and 13% for 53 coordination numbers. No formation energy or thermal conductivity was compared.", "properties": {"density": {"bar": "met", "least_change_taken_as_resolved": "12%"}, "Young's modulus": {"bar": "missed, with an error in a change of 21% (23% among films), against a bar of 11% and 64% for predicting no change", "least_change_taken_as_resolved": "26%"}, "refractive index": {"bar": "missed, with an error in a change of 4.1% among films, against a bar of 3.5% and 19% for predicting no change", "least_change_taken_as_resolved": "7%"}, "dielectric constant κ": {"bar": "missed, with an error in a change of 37% (45% among films), against a bar of 15% and 90% for predicting no change", "least_change_taken_as_resolved": "57%"}, "Tauc gap": {"bar": "missed, with an error in a change of 23%, against a bar of 9% and 39% for predicting no change", "least_change_taken_as_resolved": "26%"}, "mean bond length": {"bar": "missed, with an error in a change of 2.7% among films, against a bar of 2% and 22% for predicting no change", "least_change_taken_as_resolved": "4%"}, "mean coordination number": {"bar": "missed, with an error in a change of 13% (15% among films), against a bar of 10% and 69% for predicting no change", "least_change_taken_as_resolved": "17%"}}}, "atoms_in_the_cell": {"O": 62, "Pb": 8, "Te": 21, "Ti": 6}, "density_g_per_cm3": 5.911, "youngs_modulus_gpa": 34.171, "mean_coordination": 4.8, "mean_bond_length_angstrom": 2.124, "formation_energy_ev_per_atom": -1.548, "static_dielectric_constant": 23.107, "refractive_index": 2.214, "tauc_gap_ev": 3.475, "bulk_modulus_gpa": 31.478, "shear_modulus_gpa": 12.952, "electronic_dielectric_constant": 4.606, "hse06_gap_between_levels_at_gamma_ev": 3.587, "failures": [], "structure_from_the_learned_potential": {"cubic_cell_side_angstrom": 11.547, "positions_angstrom": {"O": [[0.955, 10.962, 1.899], [10.728, 2.144, 5.514], [1.133, 9.043, 11.398], [7.508, 0.708, 1.764], [11.423, 7.239, 9.547], [3.369, 10.319, 0.296], [7.684, 10.465, 5.673], [11.247, 11.272, 4.081], [3.344, 2.783, 8.699], [1.888, 0.009, 8.865], [5.601, 1.802, 3.545], [4.523, 6.062, 4.934], [7.025, 10.213, 8.043], [3.285, 4.629, 6.882], [8.88, 2.868, 7.94], [7.153, 0.863, 9.109], [6.515, 7.378, 3.736], [9.64, 10.174, 0.61], [1.468, 5.298, 3.382], [5.964, 3.379, 8.752], [1.846, 9.577, 4.268], [9.775, 3.349, 3.067], [6.025, 5.216, 11.487], [6.985, 7.862, 9.807], [3.079, 3.013, 3.571], [0.686, 8.177, 6.797], [1.65, 4.449, 10.26], [11.192, 8.593, 2.138], [4.646, 0.426, 8.178], [5.313, 4.29, 2.587], [4.035, 7.609, 7.185], [10.147, 0.753, 1.989], [0.668, 1.973, 3.217], [8.357, 3.184, 0.685], [4.875, 7.939, 0.047], [2.901, 7.591, 10.174], [11.128, 3.809, 0.607], [0.705, 3.393, 7.793], [5.719, 2.248, 0.853], [3.106, 1.309, 1.093], [6.445, 1.31, 6.464], [4.854, 0.581, 10.68], [8.975, 10.012, 3.311], [9.603, 5.775, 0.099], [0.974, 11.093, 6.401], [2.983, 8.105, 2.108], [6.778, 4.67, 5.011], [11.271, 5.281, 5.436], [1.868, 6.226, 8.063], [6.975, 10.448, 11.034], [3.043, 1.203, 6.404], [7.913, 5.46, 2.276], [0.637, 6.35, 0.396], [4.25, 10.502, 3.185], [7.846, 5.405, 7.729], [10.294, 6.01, 2.817], [9.238, 9.168, 9.778], [10.161, 10.093, 7.256], [3.505, 5.475, 0.895], [8.544, 1.107, 4.283], [8.655, 6.686, 4.931], [4.789, 9.473, 9.307]], "Pb": [[8.509, 8.404, 7.795], [4.534, 3.514, 10.847], [1.953, 3.824, 1.656], [11.009, 1.412, 7.663], [1.231, 3.364, 5.277], [9.092, 4.166, 5.716], [8.945, 0.814, 11.509], [1.548, 0.173, 11.287]], "Te": [[7.073, 2.538, 2.195], [8.029, 8.874, 11.158], [3.008, 6.404, 6.224], [6.419, 6.443, 5.451], [4.982, 7.63, 9.652], [7.797, 4.023, 8.97], [7.52, 11.117, 3.888], [11.13, 8.018, 0.303], [11.307, 5.062, 10.686], [2.831, 11.087, 7.358], [1.509, 0.203, 3.526], [3.54, 8.92, 3.766], [4.722, 0.348, 1.014], [0.167, 6.451, 4.04], [7.816, 0.265, 7.266], [4.705, 2.2, 7.364], [11.347, 9.63, 5.883], [5.207, 5.995, 1.427], [8.449, 7.087, 3.079], [1.403, 7.972, 8.759], [4.767, 3.41, 4.221]], "Ti": [[5.907, 11.098, 9.506], [3.005, 8.584, 0.326], [2.104, 4.172, 8.472], [10.312, 1.749, 3.666], [10.468, 10.479, 2.232], [9.445, 4.47, 1.439]]}}, "structure_relaxed_by_dft": {"cubic_cell_side_angstrom": 11.641, "positions_angstrom": {"O": [[1.097, 11.139, 2.034], [10.859, 2.259, 5.569], [1.158, 9.216, 11.522], [7.656, 0.664, 1.799], [11.424, 7.446, 9.549], [3.442, 10.31, 0.345], [8.114, 10.591, 5.727], [11.423, 11.479, 4.15], [3.362, 2.862, 8.747], [1.888, 0.042, 8.997], [5.698, 1.792, 3.485], [4.553, 6.138, 5.001], [7.049, 10.259, 8.041], [3.347, 4.742, 7.002], [8.918, 2.851, 8.101], [7.194, 0.738, 9.26], [6.583, 7.361, 3.738], [10.448, 10.434, 0.521], [1.429, 5.213, 3.348], [5.966, 3.221, 8.863], [1.888, 9.726, 4.359], [9.895, 3.437, 3.121], [5.953, 5.119, 11.555], [6.872, 7.732, 9.81], [3.14, 2.937, 3.629], [0.627, 8.221, 6.754], [1.694, 4.599, 10.318], [11.313, 8.726, 2.228], [4.645, 0.449, 8.258], [5.276, 4.255, 2.528], [4.014, 7.702, 7.244], [10.292, 0.836, 2.046], [0.721, 2.058, 3.286], [8.572, 3.144, 0.688], [4.811, 7.92, 11.595], [2.804, 7.722, 10.197], [11.315, 4.03, 0.667], [0.687, 3.538, 7.872], [5.891, 2.14, 0.745], [3.23, 1.22, 1.158], [6.536, 1.213, 6.574], [4.836, 0.474, 10.756], [9.12, 10.186, 3.217], [9.631, 5.82, 0.084], [0.944, 11.163, 6.531], [2.963, 8.184, 2.149], [6.848, 4.73, 4.973], [11.376, 5.377, 5.398], [1.822, 6.34, 8.086], [6.812, 10.331, 11.111], [2.974, 1.241, 6.543], [8.015, 5.481, 2.277], [0.599, 6.622, 0.382], [4.2, 10.635, 3.126], [7.727, 5.301, 7.724], [10.387, 6.092, 2.808], [9.095, 9.162, 10.013], [10.32, 10.067, 7.513], [3.443, 5.531, 0.923], [8.682, 1.184, 4.301], [8.755, 6.72, 4.934], [4.775, 9.48, 9.302]], "Pb": [[8.619, 8.483, 7.874], [4.49, 3.35, 10.967], [1.986, 3.744, 1.661], [11.084, 1.598, 7.725], [1.287, 3.466, 5.321], [9.186, 4.283, 5.698], [9.139, 0.785, 0.01], [1.562, 0.079, 11.416]], "Te": [[7.165, 2.49, 2.105], [7.74, 8.696, 11.178], [3.032, 6.467, 6.274], [6.445, 6.469, 5.457], [4.777, 7.637, 9.636], [7.77, 4.003, 9.037], [7.732, 11.237, 3.98], [11.148, 8.391, 0.359], [11.424, 5.322, 10.855], [2.792, 11.218, 7.47], [1.596, 0.317, 3.652], [3.534, 9.058, 3.771], [4.781, 0.2, 0.998], [0.217, 6.479, 3.966], [7.901, 0.243, 7.415], [4.711, 2.216, 7.467], [11.39, 9.747, 6.01], [5.178, 5.942, 1.393], [8.512, 7.105, 3.095], [1.309, 8.082, 8.732], [4.849, 3.355, 4.183]], "Ti": [[5.893, 11.114, 9.554], [2.981, 8.593, 0.346], [2.105, 4.283, 8.569], [10.433, 1.84, 3.709], [10.754, 10.672, 2.334], [9.565, 4.52, 1.441]]}}, "run_times": ["melt and quench on the learned potential PET-MAD-S 1.6 (with VASP's single points, to correct its pressure), 6 runs (97 to 99 atoms): 7,857 to 9,052 s each on 4 vCPUs (AMD EPYC).", "r²SCAN+rVV10 relaxation in VASP, 6 runs (97 to 99 atoms): 992 to 3,410 s each on 16 vCPUs (AMD EPYC).", "r²SCAN response to a field in VASP, 4 runs (97 to 99 atoms): 2,612 to 8,328 s each on 16 vCPUs (AMD EPYC).", "r²SCAN response to a field in VASP (again, by damped steps, as the Born charges had missed their sum rule), with no result, 2 runs: 6,866 to 9,809 s each on 16 vCPUs (AMD EPYC).", "r²SCAN+rVV10 force constants in VASP, 4 runs (97 to 99 atoms): 951 to 1,608 s each on 16 vCPUs (AMD EPYC).", "r²SCAN+rVV10 elastic constants in VASP, 6 runs (97 to 99 atoms): 1,485 to 1,960 s each on 16 vCPUs (AMD EPYC).", "HSE06 levels in VASP, 4 runs (97 to 99 atoms): 236 to 308 s each on 16 vCPUs (AMD EPYC).", "r²SCAN optical spectrum in VASP, 4 runs (97 to 99 atoms): 1,083 to 1,702 s each on 16 vCPUs (AMD EPYC).", "r²SCAN response to a field in VASP (again, by damped steps, as the Born charges had missed their sum rule), 2 runs (97 atoms): 4,403 to 4,549 s each on 16 vCPUs (AMD EPYC)."]}